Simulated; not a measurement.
{"formula": "Ba6Au3Zn", "space_group": "P2_1/m", "property": "electric field gradients and quadrupole couplings", "method": {"name": "r²SCAN", "program": "dft", "known_error": "In our tests on 74 crystals, 83 quadrupole couplings of various elements lay typically 10% from the measured ones, and within 25% four times in five, though small ones can be far off."}, "notes": ["The gradients are for atoms at rest. Vzz is the tensor's principal value of largest size. A coupling is the size of eQVzz/h, for the isotope's tabulated quadrupole moment Q (Stone, IAEA, INDC(NDS)-0833, 2021). A site's number counts its element's sites in the structure's order. The gradients are calculated with harder PAW data than usual, which can change the gradients at elements other than Au by about a tenth.", "Spin–orbit coupling is left out, which can move the gradients at and beside Au. In our tests it moved some heavy elements' by next to nothing, and Bi's in Bi₂Se₃ by over half."], "caution": "Some of these results are doubtful; see the notes after them.", "values": {"sites": {"Ba1": {"Vzz_1e21_V_per_m2": 2.79, "asymmetry": 0.08, "isotope": "137Ba", "quadrupole_coupling_size_MHz": 15.9, "highest_NQR_line_MHz": 7.98}, "Ba2": {"Vzz_1e21_V_per_m2": 6.11, "asymmetry": 0.16, "isotope": "137Ba", "quadrupole_coupling_size_MHz": 34.9, "highest_NQR_line_MHz": 17.5}, "Ba3": {"Vzz_1e21_V_per_m2": 6.04, "asymmetry": 0.47, "isotope": "137Ba", "quadrupole_coupling_size_MHz": 34.4, "highest_NQR_line_MHz": 17.8}, "Ba4": {"Vzz_1e21_V_per_m2": 3.62, "asymmetry": 0.88, "isotope": "137Ba", "quadrupole_coupling_size_MHz": 20.7, "highest_NQR_line_MHz": 11.6}, "Ba5": {"Vzz_1e21_V_per_m2": 4.94, "asymmetry": 0.64, "isotope": "137Ba", "quadrupole_coupling_size_MHz": 28.2, "highest_NQR_line_MHz": 15.0}, "Ba6": {"Vzz_1e21_V_per_m2": -3.37, "asymmetry": 0.36, "isotope": "137Ba", "quadrupole_coupling_size_MHz": 19.2, "highest_NQR_line_MHz": 9.83}, "Zn": {"Vzz_1e21_V_per_m2": -1.31, "asymmetry": 0.49, "isotope": "67Zn", "quadrupole_coupling_size_MHz": 3.85, "highest_NQR_line_MHz": 1.11}}}, "structure": {"cell": {"a": 12.083, "b": 4.61, "c": 16.15, "beta": 110.16}, "sites": [["Ba", "2e", 0.0114, 0.25, 0.1139], ["Ba", "2e", 0.252, 0.25, 0.8099], ["Ba", "2e", 0.3382, 0.25, 0.5968], ["Ba", "2e", 0.3439, 0.25, 0.3255], ["Ba", "2e", 0.6284, 0.25, 0.9186], ["Ba", "2e", 0.9364, 0.25, 0.5896], ["Au", "2e", 0.1738, 0.25, 0.9883], ["Au", "2e", 0.5831, 0.25, 0.5227], ["Au", "2e", 0.8414, 0.25, 0.3596], ["Zn", "2e", 0.5655, 0.25, 0.2319]], "relaxed_in": "r²SCAN", "starting_structure": "a calculated one from the Alexandria database"}, "ground_state": {"method": "r²SCAN", "program": "dft", "energy_above_hull_meV_per_atom": 52, "magnetic_order": "none"}, "notes_on_the_results": {"notes": ["By Löwdin's projections, Au1's d orbitals hold 9.69 electrons, and dxy + dx²−y² − (dxz + dyz)/2 − dz² is 0.00, with z along the axis of Vzz; Au2's d orbitals hold 9.71 electrons, and dxy + dx²−y² − (dxz + dyz)/2 − dz² is +0.01, with z along the axis of Vzz; Au3's d orbitals hold 9.72 electrons, and dxy + dx²−y² − (dxz + dyz)/2 − dz² is 0.00, with z along the axis of Vzz. These counts move charge from anions to cations, so they compare only between sites with like neighbours, and to about 0.03 electron. A positive imbalance makes Vzz more positive, but uneven p orbitals, which aren't counted, often outweigh it.", "At Ba1, Ba2, Ba3, Ba4, Ba5, Ba6 and Zn, a coarser mesh of k-points may change the gradient by up to a quarter, or by 0.04 × 10²¹ V/m² where it is small.", "Where the asymmetry is near 1, Vzz's sign and axis say little."]}, "run_times": {"this_property": ["r²SCAN single point with electric field gradients, 2 runs (20 atoms, 800 eV cutoff): 1.9 min (108 k-points) and 5.4 min (240 k-points) on 16 vCPUs (Intel Xeon).", "r²SCAN single point (20 atoms, 108 k-points): 57 s on 16 vCPUs (Intel Xeon).", "Together these used 2.2 vCPU-hours."]}}